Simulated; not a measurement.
{"formula": "YMnRuC2", "space_group": "I-4m2", "property": "band gap", "method": {"name": "HSE06, without phonons or spin–orbit coupling", "program": "dft", "known_error": "In our tests HSE06 closed several narrow gaps, of up to 0.3 eV, and an optical one of 0.75 eV. A zero can also be false where the real crystal has a lower symmetry."}, "notes": ["The remaining notes are on the crystal's structure and ground state.", "r²SCAN can give a metal moments that are too large, or that the real one lacks, and can choose the wrong order."], "caution": "The crystal's structure or ground state is in some doubt; see the notes after the results.", "values": {"band_gap_eV": 0.0}, "structure": {"cell": {"a": 3.529, "c": 10.253}, "sites": [["Y", "2a", 0, 0, 0], ["Mn", "2c", 0, 0.5, 0.25], ["Ru", "2d", 0, 0.5, 0.75], ["C", "4e", 0, 0, 0.3559]], "relaxed_in": "r²SCAN", "starting_structure": "a guess, made by putting other elements into a known structure and scaling its cell"}, "ground_state": {"method": "r²SCAN", "program": "dft", "energy_above_hull_meV_per_atom": 256, "band_gap_eV": 0.0, "magnetic_order": "ferromagnetic", "kind_of_order_is_decided_in_this_method": false}, "notes_on_the_results": {"notes": ["Neither spin has a gap at the Fermi level in HSE06.", "The remaining notes are on the crystal's structure and ground state.", "The magnetic order is undecided, since the lowest states are too close to rank with confidence."]}, "run_times": {"this_property": ["HSE06 single point with band energies (5 atoms, 243 k-points, bands at 7 k-points, spin-polarised): 26 s on 16 vCPUs (AMD EPYC).", "HSE06 single point (5 atoms, 243 k-points, spin-polarised): 15 s on 16 vCPUs (AMD EPYC).", "Together these used 11 vCPU-minutes."]}}